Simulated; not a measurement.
{"subject": "A step of wet etching: the Si–O bond of Si(OSiH₃)(CH₃)₂–OSiH₃, attacked in water by HF with HCl, with 3 further water molecules", "context": "The cluster is a free molecule that stands for one site of a low-k organosilicate, with no lattice to hold it. The etchant is met in HF–HCl cleans. Clusters and etchants are crossed systematically, so this needn't be a workable etch, and one step's rate isn't a film's etch rate.", "cluster_smiles": "C[Si:1](C)(O[SiH3])[O:2][SiH3]", "etchant_smiles": "[FH:3].Cl", "numbered_atoms": "1 is the centre, 2 leaves it, and 3 or an atom like it attacks. Protons on N, O, S and halogens are free to move, so the names are of the starting forms.", "total_charge": 0, "method": {"search": "A learned potential (OrbMol-v2), with a correction for the solvent that we fitted to DFT, searched at random for the complexes, intermediates and saddles, with protons passing directly or by way of the other molecules. It kept only paths on which the named etchant breaks the named bond, though a water may bind the centre too, and which leave the cluster's other bonds whole. So an attack by another of the molecules, on another bond or on a capping group may be faster. Most of that search ran on a quicker network that we taught to copy the potential, which then refined the lowest. All structures are closed shells, so no path by way of radicals, or of the solid's own electrons and holes, was searched.", "structures_and_vibrations": "B3LYP-D4 in PySCF, in a C-PCM continuum of water with SMD's radii (but at least 2 Å for metals), then converged the lowest candidates, followed each saddle downhill to both its ends by relaxations in short steps, and gave the vibrations, by differences of its forces. Its basis is def2-SVP on H to F, and def2-TZVP on heavier atoms without the main groups' f functions, with diffuse functions on N, chalcogens and halogens. Every structure, vibration and energy here is from DFT or beyond. ", "energies": "Final energies are single points by PySCF, in the def2-TZVPD basis with density fitting, in SMD's continuum of water at 25 °C, with SMD18's radii for Br and I and at least 2 Å for each metal. Elements past Kr have def2's scalar-relativistic core potentials, and there is no other relativity, no spin–orbit coupling and no counterpoise correction. The second continuum is C-PCM, with 1.2 times the van der Waals radii (1.32 Å for H, and at least 2.4 Å for metals) and no surface tensions. The values in a vacuum are on the same structures. There most ions with two or more negative charges don't bind their last electrons, which only the basis holds in. CCSD(T) is a composite estimate of its basis limit in a vacuum, with ωB97M-V's solvation energy added: Hartree–Fock in quadruple zeta, MP2's correlation extrapolated from triple and quadruple zeta (both by PySCF), and Psi4's DLPNO-CCSD(T) less its local MP2 in triple zeta, with its normal cut-offs, but for a tight one on pairs and looser ones on triples. The bases are jun-cc-pV(n+d)Z for H, B to F and Al to Cl, cc-pwCVnZ for the d block, and aug-cc-pwCVnZ less its highest diffuse shell for the heavier p block, with core potentials from Cu on. The d block's outer cores and the heavier p block's d shells are correlated, and other cores are frozen. On 14 small reactions of ours, the local approximation was 0.014 eV (0.6% of their mean size) from canonical CCSD(T) on average, and at most 0.04 eV (3%), and bound every complex a little too weakly.", "charges_and_bond_orders": "Charges, Wiberg's bond orders (both in intrinsic atomic orbitals) and frontier levels are ωB97M-V's in SMD. Atoms are numbered by their lines in that point's own structure, and angles are in degrees.", "free_energies": "A free energy adds to each method's energy the zero-point and thermal terms of a rigid rotor and harmonic oscillator, with Grimme's free-rotor entropy for soft modes, at 1 mol/L. Each state is the lowest arrangement that was found for it, with no symmetry number or entropy of conformers, so values are for one bond. Changes of conformer and of hydrogen bonds, the moves of protons away from an intermediate's centre or within the reactants' and products' complexes, and a metal's uptake of water are all taken to be fast.", "barriers_and_rates": "The barrier is the largest rise in free energy along the path, from the separate reactants, their complex, or any intermediate that is reached before that rise's top. B3LYP-D4, with estimated thermal terms, judges which minima off the path are so reached. But where such a minimum seemed deep enough to raise the barrier, and its way in lay within about 30 kJ/mol of that top, ωB97M-V at 25 °C settles it for all methods. Every method's barrier is along the path that is lowest by ωB97M-V, which needn't be its own lowest. Rates are Eyring's, with no tunnelling or recrossing. The continuum is that of pure water at 25 °C at every temperature, which is a rough stand-in for a hot or concentrated bath, and its own entropy is counted in the energy. Bringing molecules together costs a gas's entropy here, so a barrier from the separate reactants probably grows too fast with temperature, by roughly 15 kJ/mol in 100 K, and these rates give no reliable activation energy."}, "known_errors": "These calculations missed their check against measurements, in every method. On 31 measured rates of molecules in water, ωB97M-V's barriers are 13 kJ/mol (17%) off on average, which is over a hundredfold in rate. It orders 49 of 53 clearly different pairs of molecules' rates rightly, but its differences are about as far off as the measured ones are large. Against 19 etch rates of Si, Ge and their compounds, each taken as one site's barrier, it's 27 kJ/mol (30%) off, and orders only 16 of 21 clear pairs rightly, so it doesn't predict selectivities. Its 22 activation energies are 30 kJ/mol (51%) too low on average. No molecule tested an oxidation, fluoride's attack on Si, or any bond of Si or Ge but Si–O, and nothing tested HfO₂, ZrO₂, a low-k film or any III–V compound but AlN. For Si–O bonds, ωB97M-V's barriers are 13 kJ/mol (19%) too high on average for four methylsiloxanes with H₃O⁺ and OH⁻, but 30 (30%) too low against six etch rates of silica. In our own tests, three new searches in place of the one, with an earlier and less thorough way of following them up, moved 102 barriers by 4 kJ/mol (6%) on average, 13 of them by over 10, and by at most 26. Converging and vibrating the structures again in a triple-zeta basis on every atom moved 21 smaller cases' barriers by 1.2 kJ/mol (1.4%) on average, and by at most 4. The forces leave out the grid's response. Adding it, on a finer grid, moved 34 structures' free energies by 0.3 kJ/mol on average (0.4% of a typical barrier), and by at most 3.", "separate_reactants": {"about": "The zero of every level is the cluster alone at 1 mol/L, and the etchant together with its waters at 1 mol/L, each in the continuum. That leaves out the coming together of Cl⁻, H₃O⁺ and HF from a dilute bath, whose free energy is +45 kJ/mol by ωB97M-V at 1 mol/L, from three waters round each.", "cluster": {"centre": "Si2", "centre's_charge": 1.73, "centre's_neighbours": [{"atoms": "Si2–O6", "group": "O(Si), which leaves", "length_ang": 1.654, "bond_order": 0.71, "charge": -1.01, "hydrogen_bonds_accepted": 0}, {"atoms": "Si2–C1", "group": "CH₃", "length_ang": 1.85, "bond_order": 0.82, "charge": -0.93, "angle_from_the_leaving_atom": 108}, {"atoms": "Si2–C3", "group": "CH₃", "length_ang": 1.85, "bond_order": 0.82, "charge": -0.93, "angle_from_the_leaving_atom": 110}, {"atoms": "Si2–O4", "group": "O(Si)", "length_ang": 1.654, "bond_order": 0.71, "charge": -1.01, "hydrogen_bonds_accepted": 0, "angle_from_the_leaving_atom": 107}], "highest_filled_eV": -10.277, "lowest_empty_eV": 0.916}, "etchant_with_its_waters": {"molecules": "Cl⁻ + HF + H₃O⁺ + 2 H₂O", "highest_filled_eV": -9.801, "imaginary_modes_counted_as_real_per_cm": ["38i"]}}, "mechanism": "associative: the centre takes a new group, and the bond breaks afterwards", "lowest_path_found": [{"point": "the reactants' complex", "molecules": "Si₃C₂H₁₂O₂ + HF + Cl⁻ + H₃O⁺ + 2 H₂O", "free_energy_at_25_C_kJ_per_mol": {"ωB97M-V": 29.4, "PBE0-D3(BJ)": 26.4, "r²SCAN-D4": 30.5, "LC-ωPBE-D3(BJ)": 29.3, "ωB97M-V in C-PCM": 32.0}, "energy_without_thermal_terms_by_ωB97M-V_kJ_per_mol": -40.6, "centre": "Si2", "centre's_charge": 1.7, "centre's_neighbours": [{"atoms": "Si2–O6", "group": "O(Si), which leaves", "length_ang": 1.679, "bond_order": 0.67, "charge": -0.98, "hydrogen_bonds_accepted": 1}, {"atoms": "Si2–C1", "group": "CH₃", "length_ang": 1.841, "bond_order": 0.85, "charge": -0.92, "angle_from_the_leaving_atom": 109}, {"atoms": "Si2–C3", "group": "CH₃", "length_ang": 1.849, "bond_order": 0.84, "charge": -0.93, "angle_from_the_leaving_atom": 109}, {"atoms": "Si2–O4", "group": "O(Si)", "length_ang": 1.663, "bond_order": 0.71, "charge": -0.99, "hydrogen_bonds_accepted": 1, "angle_from_the_leaving_atom": 105}]}, {"point": "saddle 1", "what": "Between the two ends of its descents, Si2–F8 forms, H25 moves from F8 to O11, H27 moves from O10 to O6 and H31 moves from O12 to O10.", "unstable_mode_per_cm": "400i", "that_mode_mostly_changes": ["O6–H27", "O10–H27"], "free_energy_at_25_C_kJ_per_mol": {"ωB97M-V": 76.5, "PBE0-D3(BJ)": 83.5, "r²SCAN-D4": 77.7, "LC-ωPBE-D3(BJ)": 80.9, "ωB97M-V in C-PCM": 81.8}, "energy_without_thermal_terms_by_ωB97M-V_kJ_per_mol": 14.5, "centre": "Si2", "centre's_charge": 1.68, "centre's_neighbours": [{"atoms": "Si2–O6", "group": "O(Si), which leaves", "length_ang": 1.836, "bond_order": 0.46, "charge": -0.93, "hydrogen_bonds_accepted": 1}, {"atoms": "Si2–C1", "group": "CH₃", "length_ang": 1.866, "bond_order": 0.82, "charge": -0.9, "angle_from_the_leaving_atom": 96}, {"atoms": "Si2–C3", "group": "CH₃", "length_ang": 1.867, "bond_order": 0.82, "charge": -0.9, "angle_from_the_leaving_atom": 96}, {"atoms": "Si2–O4", "group": "O(Si)", "length_ang": 1.665, "bond_order": 0.7, "charge": -0.99, "hydrogen_bonds_accepted": 0, "angle_from_the_leaving_atom": 89}, {"atoms": "Si2–F8", "group": "F", "length_ang": 1.994, "bond_order": 0.29, "charge": -0.59, "hydrogen_bonds_accepted": 1, "angle_from_the_leaving_atom": 175}], "other_changing_bonds": [{"atoms": "O6–H27", "length_ang": 1.259, "bond_order": 0.36}, {"atoms": "F8–H25", "length_ang": 1.322, "bond_order": 0.26}, {"atoms": "O10–H27", "length_ang": 1.159, "bond_order": 0.47}, {"atoms": "O10–H31", "length_ang": 1.025, "bond_order": 0.65}, {"atoms": "O11–H25", "length_ang": 1.075, "bond_order": 0.56}, {"atoms": "O12–H31", "length_ang": 1.548, "bond_order": 0.18}]}, {"point": "intermediate 1", "what": "an adduct", "molecules": "Si₃C₂H₁₃O₂F + Cl⁻ + H₃O⁺ + 2 H₂O", "free_energy_at_25_C_kJ_per_mol": {"ωB97M-V": 65.1, "PBE0-D3(BJ)": 77.9, "r²SCAN-D4": 75.3, "LC-ωPBE-D3(BJ)": 73.7, "ωB97M-V in C-PCM": 67.3}, "energy_without_thermal_terms_by_ωB97M-V_kJ_per_mol": -1.2, "centre": "Si2", "centre's_charge": 1.7, "centre's_neighbours": [{"atoms": "Si2–O6", "group": "OH(Si), which leaves", "length_ang": 2.09, "bond_order": 0.28, "charge": -0.85, "hydrogen_bonds_accepted": 0}, {"atoms": "Si2–C1", "group": "CH₃", "length_ang": 1.86, "bond_order": 0.83, "charge": -0.9, "angle_from_the_leaving_atom": 87}, {"atoms": "Si2–C3", "group": "CH₃", "length_ang": 1.861, "bond_order": 0.83, "charge": -0.9, "angle_from_the_leaving_atom": 87}, {"atoms": "Si2–O4", "group": "O(Si)", "length_ang": 1.661, "bond_order": 0.7, "charge": -0.99, "hydrogen_bonds_accepted": 0, "angle_from_the_leaving_atom": 82}, {"atoms": "Si2–F8", "group": "F", "length_ang": 1.776, "bond_order": 0.44, "charge": -0.58, "hydrogen_bonds_accepted": 1, "angle_from_the_leaving_atom": 174}]}, {"point": "saddle 2", "what": "Between the two ends of its descents, Si2–O6 breaks.", "unstable_mode_per_cm": "64i", "that_mode_mostly_changes": ["Si2–O6"], "free_energy_at_25_C_kJ_per_mol": {"ωB97M-V": 64.3, "PBE0-D3(BJ)": 77.9, "r²SCAN-D4": 75.5, "LC-ωPBE-D3(BJ)": 74.2, "ωB97M-V in C-PCM": 66.8}, "energy_without_thermal_terms_by_ωB97M-V_kJ_per_mol": -0.4, "note": "By ωB97M-V, with the thermal terms, it lies under a neighbouring minimum, and so is no barrier from that side.", "centre": "Si2", "centre's_charge": 1.72, "centre's_neighbours": [{"atoms": "Si2–O6", "group": "OH(Si), which leaves", "length_ang": 2.303, "bond_order": 0.18, "charge": -0.88, "hydrogen_bonds_accepted": 0}, {"atoms": "Si2–C1", "group": "CH₃", "length_ang": 1.857, "bond_order": 0.83, "charge": -0.91, "angle_from_the_leaving_atom": 84}, {"atoms": "Si2–C3", "group": "CH₃", "length_ang": 1.855, "bond_order": 0.84, "charge": -0.91, "angle_from_the_leaving_atom": 84}, {"atoms": "Si2–O4", "group": "O(Si)", "length_ang": 1.651, "bond_order": 0.72, "charge": -1.0, "hydrogen_bonds_accepted": 0, "angle_from_the_leaving_atom": 80}, {"atoms": "Si2–F8", "group": "F", "length_ang": 1.734, "bond_order": 0.48, "charge": -0.58, "hydrogen_bonds_accepted": 1, "angle_from_the_leaving_atom": 175}]}, {"point": "the products' complex", "molecules": "Si₂C₂H₉OF + SiH₄O + Cl⁻ + H₃O⁺ + 2 H₂O", "free_energy_at_25_C_kJ_per_mol": {"ωB97M-V": 17.4, "PBE0-D3(BJ)": 19.7, "r²SCAN-D4": 20.4, "LC-ωPBE-D3(BJ)": 23.8, "ωB97M-V in C-PCM": 19.0}, "energy_without_thermal_terms_by_ωB97M-V_kJ_per_mol": -51.9, "centre": "Si2", "centre's_charge": 1.78, "centre's_neighbours": [{"atoms": "Si2–O6", "group": "OH(Si), which leaves", "length_ang": 4.253, "bond_order": 0, "charge": -0.89, "hydrogen_bonds_accepted": 1}, {"atoms": "Si2–C1", "group": "CH₃", "length_ang": 1.84, "bond_order": 0.84, "charge": -0.93}, {"atoms": "Si2–C3", "group": "CH₃", "length_ang": 1.841, "bond_order": 0.83, "charge": -0.93}, {"atoms": "Si2–O4", "group": "O(Si)", "length_ang": 1.654, "bond_order": 0.72, "charge": -1.0, "hydrogen_bonds_accepted": 1}, {"atoms": "Si2–F8", "group": "F", "length_ang": 1.641, "bond_order": 0.6, "charge": -0.57, "hydrogen_bonds_accepted": 1}]}], "barrier": {"at_25_C_kJ_per_mol": {"ωB97M-V": 76.5, "PBE0-D3(BJ)": 83.5, "r²SCAN-D4": 77.7, "LC-ωPBE-D3(BJ)": 80.9, "ωB97M-V in C-PCM": 81.8}, "range_over_the_methods_kJ_per_mol": 7.0, "that_range_as_percent_of_ωB97M-V's_barrier": 9, "by_ωB97M-V_it_runs": "from the separate reactants to saddle 1", "its_parts_by_ωB97M-V_kJ_per_mol": {"energy_in_a_vacuum": -0.1, "the_continuum": 14.6, "zero_point_energy": 5.7, "thermal_enthalpy": 0.4, "minus_T_times_entropy": 55.9}, "the_same_rise_by_the_structures'_B3LYP-D4_kJ_per_mol": 88.3}, "rates": [{"celsius": 25, "barrier_by_ωB97M-V_kJ_per_mol": 76.5, "log10_of_the_rate_per_second_with_1_mol_per_L_of_etchant_with_its_parts_together": {"ωB97M-V": -0.6, "PBE0-D3(BJ)": -1.8, "r²SCAN-D4": -0.8, "LC-ωPBE-D3(BJ)": -1.4, "ωB97M-V in C-PCM": -1.5}}, {"celsius": 80, "barrier_by_ωB97M-V_kJ_per_mol": 87.1, "log10_of_the_rate_per_second_with_1_mol_per_L_of_etchant_with_its_parts_together": {"ωB97M-V": 0.0, "PBE0-D3(BJ)": -1.0, "r²SCAN-D4": -0.2, "LC-ωPBE-D3(BJ)": -0.7, "ωB97M-V in C-PCM": -0.8}}], "another_path": {"mechanism": "direct: no adduct of the new group was found to lie on the path", "points": ["the reactants' complex", {"point": "saddle 3", "what": "Between the two ends of its descents, Si2–F8 forms, Si2–O6 breaks, H25 moves from F8 to O11, H27 moves from O10 to O6 and H31 moves from O12 to O10.", "unstable_mode_per_cm": "431i", "that_mode_mostly_changes": ["O6–H27", "O10–H27"], "free_energy_at_25_C_kJ_per_mol": {"ωB97M-V": 77.5, "PBE0-D3(BJ)": 84.3, "r²SCAN-D4": 78.5, "LC-ωPBE-D3(BJ)": 81.6, "ωB97M-V in C-PCM": 83.5}, "energy_without_thermal_terms_by_ωB97M-V_kJ_per_mol": 13.4, "centre": "Si2", "centre's_charge": 1.68, "centre's_neighbours": [{"atoms": "Si2–O6", "group": "O(Si), which leaves", "length_ang": 1.838, "bond_order": 0.46, "charge": -0.93, "hydrogen_bonds_accepted": 1}, {"atoms": "Si2–C1", "group": "CH₃", "length_ang": 1.866, "bond_order": 0.82, "charge": -0.9, "angle_from_the_leaving_atom": 96}, {"atoms": "Si2–C3", "group": "CH₃", "length_ang": 1.867, "bond_order": 0.82, "charge": -0.9, "angle_from_the_leaving_atom": 96}, {"atoms": "Si2–O4", "group": "O(Si)", "length_ang": 1.665, "bond_order": 0.7, "charge": -0.99, "hydrogen_bonds_accepted": 0, "angle_from_the_leaving_atom": 89}, {"atoms": "Si2–F8", "group": "F", "length_ang": 1.992, "bond_order": 0.29, "charge": -0.59, "hydrogen_bonds_accepted": 1, "angle_from_the_leaving_atom": 175}], "other_changing_bonds": [{"atoms": "O6–H27", "length_ang": 1.252, "bond_order": 0.37}, {"atoms": "F8–H25", "length_ang": 1.325, "bond_order": 0.26}, {"atoms": "O10–H27", "length_ang": 1.164, "bond_order": 0.46}, {"atoms": "O10–H31", "length_ang": 1.024, "bond_order": 0.66}, {"atoms": "O11–H25", "length_ang": 1.074, "bond_order": 0.57}, {"atoms": "O12–H31", "length_ang": 1.552, "bond_order": 0.18}]}, "the products' complex"], "barrier_at_25_C_kJ_per_mol": {"ωB97M-V": 77.5, "PBE0-D3(BJ)": 84.3, "r²SCAN-D4": 78.5, "LC-ωPBE-D3(BJ)": 81.6, "ωB97M-V in C-PCM": 83.5}}, "net_reaction": {"about": "That bond's reaction with the neutral reagent, between separate molecules in the continuum with no explicit water, each at 1 mol/L but for water, which is pure. Against eight measured equilibria, ωB97M-V's net reactions are 28 kJ/mol (109%) too favourable for the four in which HF replaces a borate's OH, and 6 (47%) off on average for the rest. Against the NBS tables (Wagman et al., J. Phys. Chem. Ref. Data 11, Suppl. 2, 1982), ωB97M-V in SMD hydrates a lone HF 14 kJ/mol (43%) too weakly, and a water 4 kJ/mol (16%) too strongly, which by itself makes the side with HF too high.", "smiles": "C[Si](C)(O[SiH3])O[SiH3] + F >> C[Si](C)(F)O[SiH3] + O[SiH3]", "free_energy_at_25_C_kJ_per_mol": {"ωB97M-V": -33.5, "PBE0-D3(BJ)": -30.7, "r²SCAN-D4": -35.9, "LC-ωPBE-D3(BJ)": -29.4, "CCSD(T)": -31.5, "ωB97M-V in C-PCM": -30.3}, "energy_without_thermal_terms_by_ωB97M-V_kJ_per_mol": -27.9}, "other_saddles_or_held_points": {"about": "These are the structures' own B3LYP-D4 energies, with no thermal terms, above the reactants' complex. None is on the paths above.", "list": [{"between": ["the reactants' complex", "a side reaction's product"], "is_a_saddle": true, "energy_kJ_per_mol": 74.1, "changing_bonds_ang": ["Si–O 1.84", "Si–F 1.98", "O–H 1.27", "F–H 1.33", "O–H 1.15", "O–H 1.03", "O–H 1.07", "O–H 1.54"]}, {"between": ["intermediate 1", "a side reaction's product"], "is_a_saddle": true, "energy_kJ_per_mol": 99.2, "changing_bonds_ang": ["Si–F 1.77", "O–Si 2.41", "O–H 1.05"]}, {"between": ["an adduct", "a side reaction's product"], "is_a_saddle": true, "energy_kJ_per_mol": 113.9, "changing_bonds_ang": ["Si–O 2.44"]}]}, "starts_in_the_search": 10110, "series": ["Si–OSiH₃, with OSiH₃ or CH₃ on the centre, in which what changes is the number of CH₃ groups on the centre", "Si(OSiH₃)(CH₃)₂–OSiH₃ with each etchant"], "structures_ang": {"the separate cluster": ["C -1.572 1.628 0.412", "Si -0.654 0.031 0.231", "C -1.641 -1.465 0.690", "O -0.152 -0.156 -1.334", "Si 0.835 0.438 -2.504", "O 0.704 0.120 1.170", "Si 2.152 -0.590 1.481", "H -1.893 1.777 1.455", "H -0.937 2.481 0.121", "H -2.470 1.632 -0.228", "H -1.970 -1.404 1.740", "H -1.042 -2.383 0.568", "H -2.537 -1.551 0.054", "H 1.869 1.322 -1.912", "H 0.035 1.211 -3.486", "H 1.493 -0.697 -3.194", "H 2.874 -0.858 0.212", "H 1.954 -1.871 2.204", "H 2.950 0.334 2.321"], "the reactants' complex": ["C -1.391 2.113 -0.594", "Si -1.059 0.853 0.707", "C -1.897 1.156 2.327", "O 0.586 0.736 0.918", "Si 1.608 -0.007 1.998", "O -1.526 -0.652 0.127", "Si -2.607 -1.826 0.614", "F 3.810 -0.168 -1.341", "Cl 0.436 0.804 -3.815", "O 2.123 1.533 -1.334", "O -0.071 -1.458 -1.987", "O 2.159 -2.297 -1.189", "H -0.916 1.835 -1.548", "H -2.477 2.200 -0.760", "H -1.009 3.099 -0.285", "H -2.991 1.191 2.193", "H -1.664 0.369 3.063", "H -1.574 2.123 2.745", "H 1.510 -1.478 1.846", "H 1.237 0.377 3.380", "H 2.978 0.449 1.686", "H -2.251 -2.300 1.971", "H -3.978 -1.267 0.620", "H -2.500 -2.929 -0.365", "H 1.537 1.346 -0.569", "H 0.086 -0.672 -2.622", "H 1.564 1.374 -2.140", "H 3.092 0.586 -1.338", "H 2.820 -1.565 -1.200", "H -0.612 -1.134 -1.212", "H 2.118 -2.600 -0.267", "H 0.860 -1.793 -1.629"], "saddle 1": ["C -1.198 1.280 -0.177", "Si -0.334 -0.240 0.475", "C 0.841 -1.249 -0.566", "O -0.867 -0.906 1.906", "Si -1.942 -2.033 2.422", "O 0.961 0.669 1.406", "Si 1.314 0.486 3.024", "F -1.800 -1.290 -0.376", "Cl -0.303 0.678 -4.036", "O 2.218 2.209 0.031", "O -2.135 -1.213 -2.748", "O 2.272 1.354 -2.393", "H -0.679 2.211 0.090", "H -2.221 1.324 0.231", "H -1.282 1.229 -1.273", "H 0.587 -1.160 -1.633", "H 0.749 -2.313 -0.294", "H 1.889 -0.947 -0.431", "H -3.342 -1.617 2.166", "H -1.748 -2.164 3.887", "H -1.696 -3.354 1.793", "H 1.679 -0.911 3.347", "H 0.200 0.937 3.887", "H 2.490 1.359 3.269", "H -1.972 -1.249 -1.686", "H -1.962 -2.098 -3.118", "H 1.621 1.478 0.703", "H 1.779 3.077 0.055", "H 2.725 1.981 -2.978", "H -1.469 -0.560 -3.187", "H 2.201 1.890 -0.942", "H 1.423 1.138 -2.853"], "intermediate 1": ["C -0.966 1.361 -0.488", "Si -0.619 -0.323 0.223", "C 0.844 -1.355 -0.283", "O -1.413 -0.745 1.620", "Si -2.725 -1.605 2.107", "O 0.650 0.627 1.585", "Si 0.441 0.606 3.244", "F -1.796 -1.188 -0.788", "Cl 0.575 0.459 -4.084", "O 2.605 1.913 0.502", "O -1.468 -1.401 -3.283", "O 2.930 1.085 -2.058", "H -1.563 1.305 -1.410", "H -0.028 1.892 -0.709", "H -1.520 1.962 0.251", "H 0.639 -1.952 -1.184", "H 1.102 -2.045 0.537", "H 1.725 -0.725 -0.472", "H -3.974 -1.034 1.547", "H -2.772 -1.527 3.586", "H -2.612 -3.026 1.696", "H 0.512 -0.775 3.766", "H -0.837 1.244 3.626", "H 1.566 1.397 3.801", "H -1.614 -1.337 -2.280", "H -1.167 -2.307 -3.484", "H 1.426 1.146 1.176", "H 2.418 2.864 0.484", "H 3.491 1.678 -2.579", "H -0.698 -0.732 -3.560", "H 2.690 1.643 -0.450", "H 2.158 0.893 -2.639"], "saddle 2": ["C -1.394 0.425 -0.226", "Si 0.006 -0.793 -0.136", "C 1.406 -0.604 1.066", "O 0.328 -1.638 -1.517", "Si -0.092 -3.019 -2.303", "O 1.159 0.798 -1.337", "Si 1.377 0.677 -2.977", "F -0.838 -2.087 0.652", "Cl -1.117 0.669 4.004", "O -0.272 3.102 2.138", "O -2.071 -1.784 2.875", "O 1.387 3.054 -0.030", "H -2.245 0.101 0.392", "H -1.738 0.521 -1.268", "H -1.072 1.419 0.113", "H 1.570 0.454 1.315", "H 2.335 -0.994 0.623", "H 1.205 -1.156 1.997", "H 0.425 -4.208 -1.583", "H -1.567 -3.126 -2.423", "H 0.510 -2.962 -3.655", "H 1.901 1.980 -3.460", "H 2.358 -0.386 -3.289", "H 0.096 0.390 -3.663", "H -1.732 -0.859 3.273", "H -1.609 -1.941 1.993", "H -0.526 2.295 2.641", "H 0.803 3.028 0.771", "H -3.029 -1.711 2.700", "H -1.116 3.493 1.862", "H 1.268 1.680 -0.863", "H 2.285 3.185 0.313"], "the products' complex": ["C 2.097 1.000 -2.903", "Si 0.873 0.224 -1.769", "C -0.763 -0.208 -2.497", "O 0.697 1.141 -0.404", "Si -0.266 2.354 0.207", "O -1.912 -1.118 1.152", "Si -3.456 -1.092 0.551", "F 1.546 -1.162 -1.206", "Cl -1.056 0.281 3.721", "O 0.351 -2.574 0.954", "O 2.784 0.544 1.429", "O 1.384 -1.135 2.767", "H 2.291 0.354 -3.774", "H 1.709 1.965 -3.269", "H 3.050 1.186 -2.382", "H -0.631 -0.822 -3.403", "H -1.375 -0.772 -1.778", "H -1.310 0.706 -2.780", "H -0.273 3.488 -0.750", "H -1.645 1.860 0.398", "H 0.332 2.775 1.490", "H -3.816 0.258 0.052", "H -3.474 -2.060 -0.568", "H -4.436 -1.495 1.591", "H -0.536 -2.134 0.921", "H 0.584 -0.632 3.139", "H -1.694 -0.610 1.981", "H 0.795 -2.296 0.132", "H 2.136 0.854 0.762", "H 3.042 1.335 1.928", "H 1.000 -1.769 2.030", "H 1.971 -0.445 2.280"], "saddle 3": ["C -0.975 1.378 -0.582", "Si -0.450 -0.137 0.372", "C 0.841 -1.330 -0.259", "O -1.378 -0.625 1.666", "Si -2.686 -1.571 1.964", "O 0.659 0.754 1.534", "Si 0.617 0.653 3.197", "F -1.757 -1.144 -0.745", "Cl 0.783 0.366 -4.034", "O 2.323 2.099 0.412", "O -1.503 -1.228 -3.129", "O 2.922 1.031 -1.853", "H -0.449 2.287 -0.259", "H -2.057 1.538 -0.448", "H -0.793 1.234 -1.658", "H 0.865 -1.328 -1.359", "H 0.580 -2.351 0.063", "H 1.848 -1.097 0.113", "H -3.911 -1.031 1.324", "H -2.882 -1.571 3.434", "H -2.468 -2.967 1.515", "H 0.761 -0.746 3.658", "H -0.616 1.252 3.755", "H 1.785 1.438 3.667", "H -1.604 -1.196 -2.060", "H -1.344 -2.151 -3.397", "H 1.523 1.462 0.968", "H 1.954 2.982 0.242", "H 2.194 0.813 -2.487", "H -0.681 -0.678 -3.423", "H 2.526 1.679 -0.500", "H 3.371 0.187 -1.688"]}, "run_times": ["search by a learned potential (OrbMol-v2) plus a model of solvation (32 atoms): 870 s on 32 vCPUs (AMD EPYC).", "convergence of saddles, with the descents to their ends, by B3LYP-D4 in C-PCM water, in PySCF, 6 runs (32 atoms): 1,014 to 3,143 s each on 16 vCPUs (AMD EPYC, Intel Xeon).", "relaxation of the lowest candidates by B3LYP-D4 in C-PCM water, in PySCF, 3 runs (32 atoms): 683 to 838 s each on 16 vCPUs (AMD EPYC, Intel Xeon).", "vibrations by B3LYP-D4 in C-PCM water, in PySCF, 6 runs (32 atoms): 766 to 1,103 s each on 32 vCPUs (AMD EPYC, Intel Xeon).", "def2-TZVPD single points in PySCF, in four functionals in SMD water, and in ωB97M-V also in C-PCM and a vacuum, 8 runs (32 atoms): 575 to 1,148 s each on 8 vCPUs (AMD EPYC, Intel Xeon).", "search by a learned potential (OrbMol-v2) plus a model of solvation, 3 runs (13 to 19 atoms): 131 to 258 s each on 16 vCPUs (AMD EPYC, Intel Xeon).", "relaxation of the lowest candidates by B3LYP-D4 in C-PCM water, in PySCF (19 atoms): 190 s on 8 vCPUs (Intel Xeon).", "vibrations by B3LYP-D4 in C-PCM water, in PySCF, 2 runs (15 to 19 atoms): 158 to 232 s each on 16 vCPUs (AMD EPYC, Intel Xeon).", "relaxation of the lowest candidates by B3LYP-D4 in C-PCM water, in PySCF, 4 runs (2 to 15 atoms): 12 to 258 s each on 4 vCPUs (AMD EPYC).", "vibrations by B3LYP-D4 in C-PCM water, in PySCF, 3 runs (2 to 13 atoms): 7 to 166 s each on 4 vCPUs (AMD EPYC).", "search by a learned potential (OrbMol-v2) plus a model of solvation, 2 runs (2 to 6 atoms): 11 to 18 s each on 4 vCPUs (AMD EPYC).", "def2-TZVPD single points in PySCF, in four functionals in SMD water, and in ωB97M-V also in C-PCM and a vacuum, 5 runs (2 to 19 atoms): 11 to 334 s each on 4 vCPUs (AMD EPYC)."]}